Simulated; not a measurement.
{"formula": "MgF2", "space_group": "P4_2/mnm", "property": "relaxed structure and ground state", "method": {"name": "rev-vdW-DF2", "program": "VASP 6.6.1", "in_general": "The crystal is relaxed with density functional theory in VASP, a plane-wave PAW code, using rev-vdW-DF2, a nonlocal van der Waals functional, with spin. DFT starts from a learned potential's guess (PET-MAD or PET-OMat) where that lies near the starting structure, and from the starting structure too where the guess goes far. A few collinear magnetic orders are tried wherever a moment survives, and the relaxation keeps the starting symmetry unless such an order lowers it. All this is at 0 K, for perfectly ordered crystals, without zero-point energy, spin–orbit coupling or a Hubbard U. VASP gives the energies, forces and stresses, and our own optimiser moves the atoms and the cell, with the stress corrected for the finite cutoff."}, "structure": {"cell": {"a": 4.662, "c": 3.076}, "sites": [["Mg", "2a", 0, 0, 0], ["F", "4f", 0.3031, 0.3031, 0]], "relaxed_in": "rev-vdW-DF2", "starting_structure": "a measured one from the Crystallography Open Database", "before_relaxation": {"space_group": "P4_2/mnm", "cell": {"a": 4.625, "c": 3.052}, "sites": [["Mg", "2a", 0, 0, 0], ["F", "4f", 0.303, 0.303, 0]]}}, "values": {"volume_Å3_per_atom": 11.14, "density_g_per_cm3": 3.09, "formation_energy_eV_per_atom": -3.681, "band_gap_eV": 6.93, "least_direct_gap_eV": 6.93, "magnetic_order": "none"}, "measured": ["Measured at an unlisted temperature: a = 4.625 Å and c = 3.052 Å (Baur, Acta Crystallographica, 1956; COD 9007434). The relaxed volume is 2.4% larger. In the measured cell, the relaxed fractional coordinates put every atom within 0.01 Å of its measured place."], "notes_on_the_results": {"notes": ["Relaxed MgF₂: space group P4_2/mnm, 6 atoms in the primitive cell, 11.14 Å³ per atom, 3.09 g/cm³", "Neighbours: Mg has 6 F (2 at 2.00 and 4 at 2.01 Å) [MgF₆ octahedron, angles 80 to 100°]. F has 3 Mg (1 at 2.00 and 2 at 2.01 Å). The shortest Mg–Mg distance is 3.08 Å.", "Formation energy: −3.681 eV per atom, from hcp Mg (space group P6_3/mmc) and F₂ molecules.", "Magnetism: no moments survive from a start with parallel spins.", "Band gap (rev-vdW-DF2): 6.93 eV, direct, at Γ."]}, "run_times": {"this_calculation": ["VASP, rev-vdW-DF2 single point, 2 runs (6 atoms): 29 s (300 k-points) and 57 s (72 k-points, spin-polarised, light settings) on 16 vCPUs.", "The learned potential PET-OMat, finite-difference Hessian to precondition DFT's relaxation (6 atoms): 7 s on 4 vCPUs (Intel Xeon).", "VASP, rev-vdW-DF2 relaxation (6 atoms, 72 k-points, 3 steps): 34 s on 16 vCPUs (AMD EPYC).", "VASP, rev-vdW-DF2 single point with band energies (6 atoms, 128 k-points, bands at 111 k-points): 35 s on 16 vCPUs (AMD EPYC).", "Together these used 42 vCPU-minutes."]}}